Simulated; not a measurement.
{"formula": "PtS2", "space_group": "P-3m1", "property": "relaxed structure and ground state", "method": {"name": "PBE+D3", "program": "dft", "in_general": "The crystal is relaxed with density functional theory in a plane-wave PAW code, using PBE+D3, with spin. That is PBE, a GGA functional, with the D3(BJ) correction for dispersion forces. DFT starts from a learned potential's guess (PET-MAD or PET-OMat) where that lies near the starting structure, and from the starting structure too where the guess goes far. A few collinear magnetic orders are tried wherever a moment survives, and the relaxation keeps the starting symmetry unless such an order lowers it. All this is at 0 K, for perfectly ordered crystals, without zero-point energy, spin–orbit coupling or a Hubbard U."}, "values": {"volume_Å3_per_atom": 17.28, "density_g_per_cm3": 8.3, "formation_energy_eV_per_atom": -0.393, "band_gap_eV": 0.0, "magnetic_order": "none"}, "structure": {"cell": {"a": 3.583, "c": 4.662}, "sites": [["Pt", "1a", 0, 0, 0], ["S", "2d", "1/3", "2/3", 0.2588]], "relaxed_in": "PBE+D3", "starting_structure": "a measured one from the Crystallography Open Database", "before_relaxation": {"space_group": "P-3m1", "cell": {"a": 3.537, "c": 5.019}, "sites": [["Pt", "1a", 0, 0, 0], ["S", "2d", "1/3", "2/3", 0.25]]}}, "measured": ["Measured at an unlisted temperature: a = 3.537 Å and c = 5.019 Å (Zeitschrift für Physikalische Chemie, Abteilung B: Chemie der Elementarprozesse, Aufbau der Materie 2, 349, 1929; COD 1541044). Cells that old were often given in kX units, and so may be 0.2% too short. The relaxed volume is 4.7% smaller. In the measured cell, the relaxed fractional coordinates put every atom within 0.05 Å of its measured place."], "notes_on_the_results": {"notes": ["Relaxed PtS₂: space group P-3m1, 3 atoms in the primitive cell, 17.28 Å³ per atom, 8.30 g/cm³", "Neighbours: Pt has 6 S at 2.39 Å [PtS₆ octahedron, angles 83 to 97°]. S has 3 Pt at 2.39 Å. The shortest Pt–Pt distance is 3.58 Å.", "The strongest bonds, judged by their lengths, form layers, and the shortest contact between those is S–S at 3.06 Å.", "Formation energy: −0.393 eV per atom, from fcc Pt (space group Fm-3m) and orthorhombic S₈ (space group Fddd).", "Magnetism: no moments. No lower state came from starting with parallel spins.", "Band gap (PBE+D3): none, as the valence and conduction bands overlap, by at least 0.03 eV. The density of states at the Fermi level, averaged over about 0.1 eV, is 0.02 per eV per atom."]}, "run_times": {"this_calculation": ["PBE+D3 single point, 5 runs (3 atoms): from 1 s (864 k-points) to 5 s (800 k-points, spin-polarised, light settings) on 4 vCPUs (AMD EPYC), summing to 13 s.", "PBE+D3 relaxation, 3 runs (3 atoms): from 4 s (448 k-points, 3 steps) to 20 s (4,500 k-points, 5 steps) on 4 vCPUs (AMD EPYC), summing to 33 s.", "PBE+D3 single point with band energies, 4 runs (3 atoms, 972 k-points): from 2 s (bands at 30 k-points) to 16 s (bands at 1,623 k-points) on 4 vCPUs (AMD EPYC), summing to 25 s.", "s-dftd3, D3 dispersion energies at several volumes (3 atoms): 1 s on 4 vCPUs (Intel Xeon).", "Together these used 4.8 vCPU-minutes."]}}